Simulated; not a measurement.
{"formula": "K2NpTaO6", "space_group": "Fm-3m", "property": "refractive index and optical absorption", "method": {"name": "r²SCAN by independent particles, moved to HSE06's gap, without excitons, local fields, phonons or spin–orbit coupling", "program": "dft", "known_error": "We have no test on magnets, and in our tests on 54 other crystals with direct gaps over 1.2 eV, it missed the refractive index measured below the gap by 3% on average."}, "notes": ["Spin–orbit coupling, which is left out, splits a partly filled f shell, and may change the gap and this spectrum markedly.", "The onsets share the error of HSE06's gap. We have no test on such magnets, and in our tests on four magnetic dioxides of actinides HSE06 missed the measured gap by 0.3 eV on average.", "The remaining notes are on the crystal's structure and ground state.", "A partly filled 5f shell has several states in r²SCAN, and a calculation can end in one that is up to 0.1 eV per atom above the lowest, with another gap and another ranking of the magnetic orders.", "The ground state's moments on neptunium are the spins alone, without the orbital moments that spin–orbit coupling brings. The real moments on neptunium, and their order, may be quite different, or they may vanish.", "r²SCAN puts the filled 5f levels of neptunium too high and the empty ones too low, so the real gap may be much wider than r²SCAN's, as it was by 1.5 to 2 eV in our tests of three dioxides.", "With spin–orbit coupling a gap in r²SCAN is usually too narrow, so it needn't be nearer the real one than the gap without.", "r²SCAN can choose the wrong magnetic order, or give one to a crystal that really has none."], "caution": "Some of these results are doubtful; see the notes after them.", "structure": {"cell": {"a": 8.275}, "sites": [["K", "8c", 0.25, 0.25, 0.25], ["Np", "4a", 0, 0, 0], ["Ta", "4b", 0.5, 0.5, 0.5], ["O", "24e", 0.2592, 0, 0]], "relaxed_in": "r²SCAN", "starting_structure": "a calculated one from the Alexandria database"}, "values": {"refractive_index_at_long_wavelengths": 2.07, "electronic_permittivity": 4.3, "refractive_index_at_589_nm": 2.14, "abbe_number": null, "onset_of_direct_absorption_at_1_per_μm_eV": 3.15, "onset_above_band_gap_eV": 0.49, "onset_of_direct_absorption_at_10_per_μm_eV": 3.34, "direct_absorption_at_589_nm_per_μm": 0, "efficiency_of_an_ideal_solar_cell_0.5_μm_thick_by_direct_absorption_percent": 2.8}, "ground_state": {"method": "r²SCAN", "program": "dft", "energy_above_hull_meV_per_atom": 33, "magnetic_order": "antiferromagnetic"}, "notes_on_the_results": {"notes": ["Every transition is moved up by 1.83 eV, which makes the least direct gap 2.67 eV, as in HSE06. That is also its band gap.", "The transition across r²SCAN's least direct gap is forbidden or nearly so: its Kane energy 2|p|²/m is under 0.01 eV. The first transition at that point whose mean Kane energy is 1 eV or more lies 2.26 eV higher.", "Direct absorption that is under 1 per μm, but can still matter in a thick piece, begins at the least direct gap of 2.67 eV.", "Some polarisation reaches 1 per μm at 3.15 eV, and at 3.31 eV all of them do, a spread of 0.17 eV.", "Up to 10 eV, the mean ε₂, smoothed by 0.1 eV, has 5 peaks, of which the lowest in energy and the most prominent are 0.93 at 3.3 eV, 5.1 at 6.4 eV, 5.5 at 7.5 eV and 6.4 at 8.3 eV.", "The mean index rises by 0.0597 from 656 to 486 nm, for an Abbe number of 19.1, which doesn't count, since the crystal absorbs at or near those wavelengths.", "Sunlight (AM1.5G) offers 4.3 mA/cm² above the band gap of 2.67 eV, of which a film 500 nm thick on a mirror, with no reflection at its front, absorbs 1.3. With only the radiative loss of a perfect absorber with that gap, a film's efficiency would be 2.8%. That is as uncertain as the absorption near the edge.", "The shift exceeds the gap that it corrects, so the strength of the absorption near the edge is uncertain. Where that absorption is strong, the index is uncertain too, even at long wavelengths. In a magnet one shift for all transitions is crude, and those within an ion's own shell, which colour many such crystals, are missing. Its magnetic order, with its orbitals, has less symmetry than the given structure, and so adds to any difference between polarisations. Domains, or warmth, would average that part out. With Np, spin–orbit coupling could lower the edge by anything from almost nothing to about 1.2 eV, and no value from this spectrum is corrected for that. If p, d or f levels of Np form a band edge, spin–orbit coupling mixes them, which can brighten a weak or forbidden transition, though not one that parity forbids, and can shrink the spread between polarisations. r²SCAN misplaces the f levels of Np, so the transitions from or to them are unreliable.", "The order of its spins splits polarisations that the given structure makes alike, so the spread of the onsets is unsure, and the birefringence may owe something to that order.", "The remaining notes are on the crystal's structure and ground state.", "A distortion to a lower symmetry strains the crystal by up to 0.5%, which is averaged out in the structure that is given."]}, "run_times": {"this_property": ["HSE06 single point with band energies, 2 runs (20 atoms, 36 k-points, bands at 2 k-points, spin-polarised): 5.2 to 11 min each on 16 vCPUs (Intel Xeon).", "PBEsol+U single point, 2 runs (20 atoms, 16 k-points, spin-polarised): 20 to 26 s each on 4 vCPUs (Intel Xeon).", "PBEsol+U search for the lowest filling of the orbitals (20 atoms, 16 k-points, spin-polarised, light settings): 5.1 min on 4 vCPUs (Intel Xeon).", "r²SCAN single point with independent-particle optics, 2 runs (20 atoms, 200 k-points, spin-polarised): 38 s (1 k-point for the optics, 60 empty bands) and 6.7 min (95 empty bands, k·p interpolation between the k-points) on 16 vCPUs (Intel Xeon).", "Together these used 6.7 vCPU-hours."]}}